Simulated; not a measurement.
{"formula": "ZnSnP2", "space_group": "I-42d", "property": "a calculation that gave no result", "of": "the optical frequencies, with the atoms that move in each", "method": {"name": "lattice dynamics at Γ, starting from the crystal as relaxed in SCAN", "program": "VASP 6.6.1", "in_general": "The harmonic frequencies at the zone centre of the primitive cell are calculated in the ground state's own method and magnetic order, for a metal or an insulator. They leave out the longitudinal shift, anharmonicity and the rest of the zone, so they can't show that a crystal is stable. Against 15 or more crystals' measurements, r²SCAN's and HSE06's highest frequency was typically 2 or 3% off, more if soft. Our DFT code gives the force constants, or VASP the forces on displaced atoms, from which our own scripts take them. The scripts impose the crystal's symmetry and the acoustic sum rule, and find the modes."}, "notes": ["Its times may leave out other runs that it had begun."], "structure": {"cell": {"a": 5.636, "c": 11.296}, "sites": [["Zn", "4a", 0, 0, 0], ["Sn", "4b", 0, 0, 0.5], ["P", "8d", 0.2272, 0.25, 0.125]], "relaxed_in": "SCAN", "starting_structure": "a calculated one from the Materials Project"}, "notes_on_the_results": {"notes": ["VASP's forces in the displaced cells contradict one another, since two force constants that have to be equal differ by 1.2 eV/Å²."]}, "run_times": {"this_calculation": ["VASP, SCAN forces in one displaced cell for Γ phonons, 7 runs (8 atoms, 147 k-points): 3.6 to 8.3 min each on 16 vCPUs, summing to 39 min."]}}